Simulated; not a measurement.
{"material": "amorphous Hf₅₁Zr₃₇Al₁₂ oxide", "family": "amorphous high-κ oxides", "design": {"base": "Hf", "second": "Zr", "second_percent": 37, "third": "Al", "third_percent": 12, "fourth": null, "fourth_percent": 0, "nitrogen": 0}, "nominal_atomic_percent": {"Al": 4.08, "Hf": 17.35, "O": 65.99, "Zr": 12.59}, "method": "One cell of this glass, which learned potentials quenched from the melt and DFT then relaxed. One cell's values scatter about the glass's. Springs kept the hot anions from pairing. So fast a quench leaves more disorder than a real glass has, and the composition may really crystallise or unmix. VASP then calculated the cells in r²SCAN+rVV10 at one k-point, without spin. A cell counts as relaxed if no force is over 0.15 eV/Å. A learned potential proposes how the ions follow a strain or a field, and directions in which it slides are pinned. That can leave one cell's modulus a fifth too high. The moduli are Voigt's averages, an upper bound. Neighbours are counted within 1.32 times the cation's usual distance to its three nearest anions, and their means are over the cations. The mean bond length averages each kind of bond's median. The formation energy is from the elements' crystals and molecules, whose runs had their own cutoff and k-meshes, with no correction. The electrons' responses are plain r²SCAN's. The spectrum is of independent electrons on a finer mesh, with the empty bands raised by HSE06's shift. Tauc's line is fitted where α is 30,000 to 200,000 per cm, and no gap is given where it ends well below the cells' lowest transitions. The index is at 633 nm, from ε∞ in a finite field, with that spectrum's dispersion.", "check_against_measurements": {"summary": "Against measurements on dense films and bulk glasses of oxides and oxynitrides, this method's mean error, and its root-mean-square error in a change, were: density 1% low and 5% (45 cases); Young's modulus 18% low and 21% (29 cases); index 1% high and 3% (34 cases); dielectric constant κ 3% low and 37% (76 cases); Tauc gap 13% low and 23% (31 cases, and 1 with no value). Over amorphous materials of all sorts, they were 1% high and 2% for 50 bond lengths, and 1% high and 13% for 53 coordination numbers. No formation energy or thermal conductivity was compared.", "properties": {"density": {"bar": "met", "least_change_taken_as_resolved": "12%"}, "Young's modulus": {"bar": "missed, with an error in a change of 21% (23% among films), against a bar of 11% and 64% for predicting no change", "least_change_taken_as_resolved": "26%"}, "refractive index": {"bar": "missed, with an error in a change of 4.1% among films, against a bar of 3.5% and 19% for predicting no change", "least_change_taken_as_resolved": "7%"}, "dielectric constant κ": {"bar": "missed, with an error in a change of 37% (45% among films), against a bar of 15% and 90% for predicting no change", "least_change_taken_as_resolved": "57%"}, "Tauc gap": {"bar": "missed, with an error in a change of 23%, against a bar of 9% and 39% for predicting no change", "least_change_taken_as_resolved": "26%"}, "mean bond length": {"bar": "missed, with an error in a change of 2.7% among films, against a bar of 2% and 22% for predicting no change", "least_change_taken_as_resolved": "4%"}, "mean coordination number": {"bar": "missed, with an error in a change of 13% (15% among films), against a bar of 10% and 69% for predicting no change", "least_change_taken_as_resolved": "17%"}}}, "known_limit": "In the comparison with measurements, five of nine films with much La or Zr had a calculated κ of 1.6 to 1.8 times the measured one, though two of LaLuO₃ had a third too little. So a rise in κ that comes from adding either may not be real.", "atoms_in_the_cell": {"Al": 4, "Hf": 17, "O": 64, "Zr": 12}, "density_g_per_cm3": 7.384, "youngs_modulus_gpa": 137.985, "mean_coordination": 6.273, "mean_bond_length_angstrom": 2.101, "formation_energy_ev_per_atom": -3.62, "bulk_modulus_gpa": 103.006, "shear_modulus_gpa": 54.038, "failures": [], "structure_from_the_learned_potential": {"cubic_cell_side_angstrom": 10.583, "positions_angstrom": {"Al": [[0.432, 1.923, 3.767], [2.43, 7.201, 6.006], [2.851, 0.688, 9.712], [5.724, 5.769, 10.226]], "Hf": [[4.902, 6.386, 4.132], [9.136, 6.077, 9.008], [4.526, 2.043, 7.201], [8.149, 4.063, 3.876], [10.299, 4.2, 6.576], [9.666, 0.736, 8.462], [7.182, 8.904, 7.162], [5.029, 3.114, 3.76], [9.689, 6.034, 1.662], [8.369, 3.228, 0.081], [1.155, 9.236, 4.35], [3.233, 5.048, 7.674], [7.79, 8.745, 3.603], [1.848, 7.336, 1.804], [1.531, 1.541, 6.582], [6.498, 0.755, 10.187], [4.462, 10.162, 5.201]], "O": [[3.693, 7.133, 2.75], [7.888, 7.846, 5.582], [3.496, 10.504, 0.681], [1.128, 7.117, 3.896], [0.041, 7.318, 9.099], [4.09, 6.361, 5.915], [3.147, 7.896, 0.31], [0.191, 10.108, 9.799], [5.18, 3.983, 7.585], [10.081, 2.124, 7.011], [8.261, 10.206, 9.742], [8.457, 9.223, 1.722], [7.747, 7.58, 8.573], [8.335, 6.702, 0.319], [1.975, 9.301, 2.508], [2.946, 3.152, 6.807], [4.949, 4.894, 0.924], [10.057, 4.736, 10.534], [1.688, 1.681, 8.651], [0.777, 8.063, 6.202], [9.099, 4.114, 8.337], [8.173, 3.709, 5.958], [5.659, 7.477, 0.231], [9.747, 9.096, 4.274], [6.924, 10.333, 4.635], [1.124, 5.387, 2.018], [4.697, 6.194, 8.82], [0.029, 7.716, 1.24], [7.76, 1.994, 8.935], [4.241, 2.291, 2.18], [1.093, 4.452, 8.107], [0.386, 0.81, 2.259], [4.52, 1.477, 9.252], [3.047, 4.182, 9.58], [3.001, 8.739, 5.174], [10.067, 2.068, 10.147], [6.236, 2.662, 0.239], [3.33, 0.451, 6.698], [9.493, 6.087, 6.889], [2.814, 9.67, 8.884], [7.128, 4.829, 9.565], [8.631, 6.746, 3.303], [0.472, 10.398, 7.207], [5.908, 8.061, 3.338], [6.277, 4.911, 3.989], [6.111, 9.911, 0.992], [0.919, 3.069, 5.239], [4.163, 10.353, 3.207], [8.136, 1.379, 1.004], [2.646, 7.28, 7.844], [3.679, 4.667, 3.878], [2.368, 2.065, 0.386], [1.722, 5.5, 5.925], [10.01, 4.963, 4.494], [1.705, 2.843, 2.934], [9.31, 2.131, 4.085], [4.553, 1.75, 5.055], [6.494, 1.84, 6.754], [5.352, 8.957, 6.496], [5.924, 9.448, 9.01], [1.473, 0.656, 4.603], [6.905, 2.449, 3.892], [8.516, 4.178, 1.925], [8.355, 10.521, 7.001]], "Zr": [[1.097, 3.406, 9.811], [2.584, 0.91, 2.203], [7.412, 8.47, 10.533], [4.298, 3.172, 0.322], [7.943, 1.306, 5.386], [9.688, 0.08, 0.913], [4.494, 8.896, 1.782], [7.192, 3.581, 7.742], [4.206, 8.15, 9.138], [9.802, 7.022, 5.145], [1.64, 4.671, 3.936], [1.077, 8.747, 8.279]]}}, "structure_relaxed_by_dft": {"cubic_cell_side_angstrom": 10.577, "positions_angstrom": {"Al": [[0.435, 1.91, 3.772], [2.443, 7.202, 6.012], [2.83, 0.694, 9.708], [5.716, 5.772, 10.205]], "Hf": [[4.882, 6.376, 4.124], [9.127, 6.072, 8.992], [4.525, 2.033, 7.2], [8.137, 4.059, 3.884], [10.29, 4.19, 6.572], [9.674, 0.745, 8.474], [7.17, 8.904, 7.146], [5.027, 3.11, 3.757], [9.679, 6.035, 1.659], [8.354, 3.227, 0.099], [1.16, 9.211, 4.313], [3.231, 5.035, 7.664], [7.783, 8.731, 3.617], [1.858, 7.322, 1.75], [1.531, 1.529, 6.571], [6.501, 0.755, 10.182], [4.474, 10.144, 5.195]], "O": [[3.686, 7.114, 2.722], [7.899, 7.836, 5.586], [3.487, 10.504, 0.673], [1.107, 7.111, 3.86], [0.044, 7.312, 9.091], [4.089, 6.335, 5.922], [3.141, 7.898, 0.268], [0.225, 10.107, 9.815], [5.17, 3.972, 7.585], [10.058, 2.109, 6.986], [8.293, 10.208, 9.761], [8.435, 9.223, 1.733], [7.748, 7.591, 8.557], [8.339, 6.711, 0.315], [2.032, 9.277, 2.482], [2.931, 3.136, 6.83], [4.944, 4.897, 0.916], [10.037, 4.74, 10.526], [1.65, 1.675, 8.65], [0.789, 8.065, 6.183], [9.094, 4.101, 8.334], [8.174, 3.699, 5.958], [5.657, 7.48, 0.196], [9.736, 9.099, 4.27], [6.906, 10.307, 4.689], [1.124, 5.383, 1.987], [4.689, 6.189, 8.802], [0.022, 7.733, 1.26], [7.763, 1.988, 8.933], [4.24, 2.289, 2.177], [1.082, 4.451, 8.098], [0.392, 0.772, 2.291], [4.495, 1.483, 9.25], [3.029, 4.192, 9.583], [3.016, 8.713, 5.139], [10.049, 2.067, 10.163], [6.231, 2.676, 0.217], [3.328, 0.443, 6.682], [9.488, 6.076, 6.885], [2.833, 9.679, 8.865], [7.13, 4.837, 9.558], [8.618, 6.754, 3.303], [0.473, 10.386, 7.215], [5.888, 8.061, 3.364], [6.268, 4.912, 3.981], [6.094, 9.903, 0.984], [0.928, 3.062, 5.236], [4.174, 10.364, 3.208], [8.115, 1.376, 1.012], [2.648, 7.29, 7.838], [3.666, 4.656, 3.876], [2.351, 2.069, 0.387], [1.718, 5.506, 5.908], [10.002, 4.955, 4.485], [1.688, 2.843, 2.923], [9.312, 2.127, 4.087], [4.547, 1.758, 5.058], [6.488, 1.833, 6.757], [5.316, 8.925, 6.528], [5.958, 9.489, 8.988], [1.469, 0.64, 4.609], [6.902, 2.444, 3.915], [8.508, 4.183, 1.93], [8.361, 10.51, 7.02]], "Zr": [[1.082, 3.417, 9.814], [2.586, 0.909, 2.197], [7.415, 8.474, 10.529], [4.288, 3.172, 0.319], [7.961, 1.305, 5.41], [9.687, 0.071, 0.922], [4.474, 8.9, 1.79], [7.188, 3.577, 7.746], [4.226, 8.168, 9.096], [9.806, 7.013, 5.142], [1.63, 4.668, 3.924], [1.087, 8.747, 8.286]]}}, "run_times": ["melt and quench on the learned potential PET-MAD-S 1.6 (with VASP's single points, to correct its pressure), 6 runs (97 to 100 atoms): 5,857 to 8,966 s each on 4 vCPUs (AMD EPYC).", "r²SCAN+rVV10 relaxation in VASP, 6 runs (97 to 100 atoms): 209 to 428 s each on 16 vCPUs (AMD EPYC, Intel Xeon).", "r²SCAN response to a field in VASP, 4 runs (97 to 100 atoms): 1,345 to 2,292 s each on 16 vCPUs (AMD EPYC).", "r²SCAN+rVV10 force constants in VASP, 4 runs (97 to 100 atoms): 512 to 853 s each on 16 vCPUs (AMD EPYC, Intel Xeon).", "r²SCAN+rVV10 elastic constants in VASP, 6 runs (97 to 100 atoms): 871 to 1,222 s each on 16 vCPUs (AMD EPYC).", "HSE06 levels in VASP, 4 runs (97 to 100 atoms): 189 to 272 s each on 16 vCPUs (AMD EPYC, Intel Xeon).", "r²SCAN optical spectrum in VASP, 4 runs (97 to 100 atoms): 585 to 787 s each on 16 vCPUs (AMD EPYC)."]}